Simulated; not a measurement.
{"formula": "Ti6MoFe5", "space_group": "Cmmm", "property": "plasma frequency and Fermi velocity", "method": {"name": "r²SCAN", "program": "The DFT code and BoltzTraP2 26.3.1", "known_error": "In our tests on 28 metals, its plasma frequencies missed the measured ones by 13% in the median and were mostly too high, most of all in the magnets Fe and FeSn, at 1.7 and 2.6 times the measured."}, "notes": ["BoltzTraP2 interpolated the bands from 4048 irreducible k-points. The sums over the Fermi surface are at 300 K, without spin–orbit coupling. The plasma frequency is Drude's, unscreened. All electrons are taken to have one mean free path λ, which isn't calculated. Correlations that make electrons heavier are left out.", "These are the figures of the magnetic order that is given, and can change much with that order.", "The remaining notes are on the crystal's structure and ground state.", "r²SCAN puts the magnetic metals Cr, Fe and Co too low in energy beside many of their compounds, so one that has been made can seem unstable, most of all where that element is among its competing phases.", "r²SCAN can give a metal moments that are too large, or that the real one lacks, and can choose the wrong order."], "values": {"plasma_frequency_eV": 4.15, "rms_fermi_velocity_1e5_m_per_s": 3.77, "resistivity_times_mean_free_path_1e-16_ohm_m2": 12.2, "lowest_plasma_frequency_eV": 3.69, "highest_plasma_frequency_eV": 4.49, "resistivity_times_mean_free_path_along_best_axis_1e-16_ohm_m2": 10.3, "resistivity_times_mean_free_path_along_worst_axis_1e-16_ohm_m2": 15.5, "spin_polarisation_of_current_percent": -25}, "structure": {"cell": {"a": 4.263, "b": 12.801, "c": 6.066}, "sites": [["Ti", "4k", 0, 0, 0.2544], ["Ti", "8n", 0, 0.331, 0.2523], ["Mo", "2b", 0.5, 0, 0], ["Fe", "2c", 0.5, 0, 0.5], ["Fe", "4i", 0, 0.1687, 0], ["Fe", "4j", 0, 0.1669, 0.5]], "relaxed_in": "r²SCAN", "starting_structure": "a calculated one from the Alexandria database"}, "ground_state": {"method": "r²SCAN", "program": "dft", "energy_above_hull_meV_per_atom": 50, "magnetic_order": "ferrimagnetic"}, "notes_on_the_results": {"notes": ["The plasma frequency is 4.49 eV along c, 4.23 along a and 3.69 along b, with a root mean square of 4.15.", "The resistivity times λ is 10.3 × 10⁻¹⁶ Ω m² along c, 11.9 along a and 15.5 along b, with a harmonic mean of 12.2.", "The mean plasma frequency is 2.55 eV for the majority spin and 3.28 eV for the minority spin, which add in squares. In these sums the two spins have 0.22 and 0.43 states per eV and atom, with root-mean-square velocities of 3.99 and 3.65 × 10⁵ m/s. With one relaxation time, the current's spin polarisation is 25%, in favour of the minority spin."]}, "run_times": {"this_property": ["r²SCAN single point with band energies, 18 runs (12 atoms, 540 k-points, spin-polarised): from 39 s to 95 s (both of those: bands at 506 k-points) on 16 vCPUs, summing to 18 min.", "BoltzTraP2, band interpolation and Boltzmann transport, 4 runs (12 atoms): from 6 s (20 bands, 88 irreducible k-points) to 17 s (21 bands, 1,463 irreducible k-points) on 4 vCPUs (Intel Xeon), summing to 36 s.", "BoltzTraP2, band interpolation and Boltzmann transport (12 atoms, 21 bands, 4,048 irreducible k-points): 77 s on 32 vCPUs (AMD EPYC).", "Together these used 5.5 vCPU-hours."]}}